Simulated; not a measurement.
{"formula": "TiNbSbO6", "space_group": "P-1", "property": "elastic stiffness", "method": {"name": "r²SCAN, from the stresses under strains of about 1% with the atoms relaxed, at 0 K", "program": "dft", "known_error": "In our tests of r²SCAN on semiconductors and insulators without moments, the bulk modulus was typically 6% from the measured one (167 crystals), and the shear modulus 4%, mostly too high (57)."}, "notes": ["The constants are the independent ones, in Voigt's notation, with x along a and y in the plane of a and b.", "The first three moduli are a polycrystal's, as Hill's means of Reuss's and Voigt's bounds, and they give the sound speeds and the Debye temperature. The hydrostatic bulk modulus is a single crystal's, in the limit of zero pressure. The minimum conductivity is Cahill's estimate of what vibrations alone would carry in the same solid fully disordered, at high temperature, and isn't the crystal's.", "An elastically stable crystal can still have unstable vibrations.", "The values leave out spin–orbit coupling.", "The remaining notes are on the crystal's structure and ground state.", "The gap in r²SCAN is typically 20 to 30% too narrow, by our tests."], "values": {"bulk_modulus_GPa": 114, "shear_modulus_GPa": 62.7, "young_modulus_GPa": 159, "poisson_ratio": 0.27, "elastically_stable": true, "elastic_constants_GPa": {"C11": 210, "C12": 74.4, "C13": 92.0, "C22": 193, "C23": 59.8, "C33": 217, "C44": 64.4, "C55": 65.1, "C66": 64.2, "C14": -1.1, "C15": 2.5, "C16": 0.6, "C24": 31.9, "C25": -1.3, "C26": -1.9, "C34": 33.1, "C35": 0.2, "C36": -1.0, "C45": 0.2, "C46": -0.4, "C56": 3.0}, "density_g_per_cm3": 5.37, "hydrostatic_bulk_modulus_GPa": 109, "bulk_modulus_bounds_GPa": [109, 119], "shear_modulus_bounds_GPa": [60.3, 65.0], "universal_anisotropy_index": 0.49, "bulk_over_shear_modulus": 1.82, "young_moduli_along_x_y_z_GPa": [149, 150, 159], "linear_compressibilities_along_x_y_z_per_TPa": [1.88, 4.05, 3.25], "longitudinal_sound_speed_km_per_s": 6.07, "transverse_sound_speed_km_per_s": 3.42, "mean_sound_speed_km_per_s": 3.8, "debye_temperature_K": 490, "minimum_lattice_thermal_conductivity_W_per_m_K": 1.3}, "structure": {"cell": {"a": 4.847, "b": 5.523, "c": 8.641, "alpha": 91.48, "beta": 106.28, "gamma": 90.81}, "sites": [["Ti", "2i", 0.0691, 0.3227, 0.152], ["Nb", "2i", 0.4107, 0.1816, 0.848], ["Sb", "2i", 0.3011, 0.7439, 0.5014], ["O", "2i", 0.0952, 0.9237, 0.7768], ["O", "2i", 0.1754, 0.4317, 0.7751], ["O", "2i", 0.2211, 0.6531, 0.0603], ["O", "2i", 0.3397, 0.1536, 0.0622], ["O", "2i", 0.3501, 0.4164, 0.3616], ["O", "2i", 0.4852, 0.0853, 0.6358]], "relaxed_in": "r²SCAN", "starting_structure": "a calculated one from the Materials Project"}, "ground_state": {"method": "r²SCAN", "program": "dft", "energy_above_hull_meV_per_atom": 7, "magnetic_order": "none"}, "run_times": {"this_property": ["r²SCAN relaxation in a fixed cell for the elastic constants, 13 runs (18 atoms, 90 k-points): from 36 s (6 steps) to 2.9 min (9 steps) on 4 vCPUs, summing to 18 min."]}}